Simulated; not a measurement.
{"formula": "Zr2Si2SeS", "space_group": "P4mm", "property": "electric field gradients and quadrupole couplings", "method": {"name": "r²SCAN", "program": "dft", "known_error": "In our tests on 74 crystals, 83 quadrupole couplings of various elements lay typically 10% from the measured ones, and within 25% four times in five, though small ones can be far off."}, "notes": ["The gradients are for atoms at rest. Vzz is the tensor's principal value of largest size. A coupling is the size of eQVzz/h, for the isotope's tabulated quadrupole moment Q (Stone, IAEA, INDC(NDS)-0833, 2021). A site's number counts its element's sites in the structure's order.", "At Zr1, Zr2, Si and Se, a coarser mesh of k-points may change the gradient by up to a quarter, or by 0.04 × 10²¹ V/m² where it is small."], "structure": {"cell": {"a": 3.578, "c": 8.404}, "sites": [["Zr", "1a", 0, 0, 0], ["Zr", "1b", 0.5, 0.5, 0.4836], ["Si", "2c", 0.5, 0, 0.7408], ["Se", "1a", 0, 0, 0.3591], ["S", "1b", 0.5, 0.5, 0.106]], "relaxed_in": "r²SCAN", "starting_structure": "a calculated one from the Open Quantum Materials Database"}, "values": {"sites": {"Zr1": {"Vzz_1e21_V_per_m2": 0.52, "asymmetry": 0.0, "isotope": "91Zr", "quadrupole_coupling_size_MHz": 2.2, "highest_NQR_line_MHz": 0.659}, "Zr2": {"Vzz_1e21_V_per_m2": 2.29, "asymmetry": 0.0, "isotope": "91Zr", "quadrupole_coupling_size_MHz": 9.77, "highest_NQR_line_MHz": 2.93}, "Si": {"Vzz_1e21_V_per_m2": -4.9, "asymmetry": 0.03}, "Se": {"Vzz_1e21_V_per_m2": -1.04, "asymmetry": 0.0}, "S": {"Vzz_1e21_V_per_m2": -2.7, "asymmetry": 0.0, "Vzz_axis": "along c", "isotope": "33S", "quadrupole_coupling_size_MHz": 4.53, "highest_NQR_line_MHz": 2.26}}}, "ground_state": {"method": "r²SCAN", "program": "dft", "energy_above_hull_meV_per_atom": 10, "magnetic_order": "none"}, "notes_on_the_results": {"notes": ["By Löwdin's projections, S's p orbital along the axis of Vzz holds 1.61 electrons, and the two across it 1.52 each on average. These counts move charge from anions to cations, so they compare only between sites with like neighbours, and to about 0.03 electron. In our tests an imbalance of under 0.2 electron followed the gradient poorly."]}, "run_times": {"this_property": ["r²SCAN single point with electric field gradients (6 atoms, 3,584 k-points): 11 s on 16 vCPUs (AMD EPYC).", "r²SCAN single point with electric field gradients (6 atoms, 1,690 k-points): 17 s on 4 vCPUs (AMD EPYC).", "r²SCAN single point (6 atoms, 784 k-points): 18 s on 4 vCPUs (AMD EPYC).", "Together these used 5.3 vCPU-minutes."]}}